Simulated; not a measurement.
{"formula": "SrAgF6", "space_group": "R-3m", "property": "Bader charges", "method": {"name": "r²SCAN, with Bader's analysis of the density", "program": "our DFT code", "known_error": "In our tests on over 100 crystals, our DFT code's and VASP's mean charges of an element differed by 0.01 e in the median, and by about 0.3 e at most, in perchlorates, where our DFT code's match a calculation with all the electrons."}, "notes": ["A Bader charge is not an oxidation state: in a salt it's usually smaller, and in an alloy it also counts how the atoms share the space.", "Our own script averages the atoms' charges, and gives any maximum of the density on a bond between two like atoms of a non-metal or metalloid to those atoms.", "Electrons between the atoms, as in an electride, count as an atom's unless the density has a maximum there.", "The remaining notes are on the crystal's structure and ground state.", "Without a U, r²SCAN can turn an insulating oxide or halide with moments into a metal.", "r²SCAN can give a metal moments that are too large, or that the real one lacks, and can choose the wrong order."], "caution": "The crystal's structure or ground state is in some doubt; see the notes after the results.", "values": {"mean_charges_e": {"Ag": 1.77, "Sr": 1.78, "F": -0.59}, "mean_basin_volumes_Å3": {"Ag": 11.2, "Sr": 16.4, "F": 13.2}}, "structure": {"cell": {"a": 7.296, "c": 6.966}, "sites": [["Ag", "3a", 0, 0, 0], ["Sr", "3b", 0, 0, 0.5], ["F", "18h", 0.1197, 0.8803, 0.1831]], "relaxed_in": "r²SCAN", "starting_structure": "a calculated one from the Alexandria database"}, "ground_state": {"method": "r²SCAN", "program": "our DFT code", "energy_above_hull_meV_per_atom": 14, "magnetic_order": "ferromagnetic", "kind_of_order_is_decided_in_this_method": false}, "notes_on_the_results": {"notes": ["The remaining notes are on the crystal's structure and ground state.", "The crystal lies 14 meV per atom above another structure of this formula, one from Alexandria in space group P-1.", "The magnetic order is undecided, since the lowest states are too close to rank with confidence.", "The Ag ions lie on a symmetry axis and, by a rough count from the net moment, may have their d level partly filled, and no run started from a Jahn–Teller distortion that alternates from ion to ion. So r²SCAN could have missed a gap that needs such a distortion, or an order of the orbitals or charges."]}, "run_times": {"this_property": ["Our DFT code, r²SCAN single point with Bader charges (8 atoms, 10×10×10 k-mesh, spin-polarised): 16 s on 16 vCPUs (AMD EPYC)."]}}